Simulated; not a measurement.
{"property": "migration barrier of a dopant or an impurity", "host": "La2O3", "host_structure": "hexagonal", "guest": "Cr", "defect": "interstitial Cr", "charge": 3, "unpaired_electrons": 3, "choice_of_charge": "A rough first look in r²SCAN tried the charges +3, +2, +1 and 0. This one was taken as the lowest of those over part of the gap. It needn't be the stable one at a given Fermi level.", "definition": "The highest point of the lowest path that was found on which the guest can travel without end in at least one direction, counted from the defect's lowest form (a form is a relaxed local minimum), at a fixed charge and spin. As for diffusion in equilibrium, the path needn't pass through that form, though a guest that starts there has to get out of it first. The guest may take a host atom's site while that atom stays beside it (within 3.3 Å for the lowest form, unless the path has a lower one, and about 4.7 Å on the way, or 0.3 Å more in the larger cell). It leaves out the energy to form the defect, and any trapping at others.", "method": "Plane-wave PAW DFT in our DFT code, on the host's r²SCAN lattice, with the supercell fixed and all atoms free. Forms were relaxed from many starts and joined by climbing-image elastic bands, in r²SCAN at 420 eV, in 90 sites with one mean-value k-point. The search then went on from its low forms and hops in 240 sites with the Γ point. In all it took 178 relaxations and 100 bands in r²SCAN. r²SCAN's barrier is from single points on the deciding structures, at 520 eV with one mean-value k-point. HSE06's adds to each of those the change from r²SCAN to HSE06 in the 90-site cell, where both relaxed the forms and the bands. HSE06 had no search of its own. The number of unpaired electrons was held, and a path on which it changes could be lower. A charged cell has a uniform background, and no correction, which would nearly cancel in a barrier. There is no zero-point, thermal, spin–orbit or added dispersion term.", "known_errors": "Against measured barriers of interstitials, r²SCAN missed 13 in covalent semiconductors, mostly silicon, by 0.11 eV on average (at worst 0.75 too low); 5 of H, Li and He in TiO₂, SnO₂ and In₂O₃ by 0.42 eV on average (at worst 1.15 too low); and 10 loosely measured ones, most in nitrides, by 0.43 eV on average (at worst 1.15 too low). HSE06 did about as well. None was of a halogen or in HfO₂, ZrO₂ or Al₂O₃, and a measured barrier can include trapping or be along a harder direction. The search can miss a lower form or path. A second one, with other random starts and twice the effort, moved 3 of 97 barriers by over 0.1 eV. VASP, on the same structures, came within 0.02 eV of 18 r²SCAN barriers of closed-shell defects in hosts with a gap, on average, and 0.11 at worst.", "doubts": ["Some of these results are doubtful; see the notes after them."], "migration_barrier_eV": {"r2SCAN": 1.44, "HSE06": 1.32}, "r2SCAN_barrier_is_for_travel": "within the (0 0 1) plane", "directions": {"about": "These are r²SCAN's as relaxed, and those by extent count from form A. Directions and planes are in the conventional cell, and stand for their equivalents, which together may span more dimensions than one path does. All but the lowest had a lighter search, and so are upper bounds.", "r2SCAN_barriers_by_extent_of_travel_eV": {"within the (0 0 1) plane": 1.44, "in all three dimensions": 2.62}}, "path": {"about": "Structures and energies here are r²SCAN's as relaxed, before the final single points, and energies count from form A. A letter stands for all of a form's copies by symmetry, and a hop may be taken either way. Up to five of the lowest forms are listed, with those on the path. Other atoms than those named may lie well off their sites.", "forms": {"A": {"r2SCAN_energy_eV": 0.0, "is": "Cr between the sites. Nearest to the guest are 6 O at 2.06 to 2.07 Å."}, "B": {"r2SCAN_energy_eV": 0.93, "is": "Cr between the sites. Nearest to the guest are 5 O at 1.92 to 1.99 Å."}, "C": {"r2SCAN_energy_eV": 1.04, "is": "Cr 0.9 Å from a site of O, with a displaced O atom 1.9 Å from it. Nearest to the guest are 4 O at 1.85 Å."}, "D": {"r2SCAN_energy_eV": 1.56, "is": "Cr between the sites, with a displaced La atom 3.0 Å from it. Nearest to the guest are 6 O at 1.98 to 2.13 Å."}, "E": {"r2SCAN_energy_eV": 1.8, "is": "Cr between the sites, with a displaced La atom 3.0 Å from it. Nearest to the guest are 5 O at 1.90 to 2.14 Å."}}, "hops": [{"hop": 1, "between": ["A", "C"], "largest_moves": "Cr by 2.3 Å and O by 1.0 Å", "r2SCAN_energies_along_it_eV": [0.0, 0.1, 0.37, 1.04, 1.36, 1.44, 1.04], "is_the_highest": true, "its_moments_or_occupations_change_on_the_way": true}], "a_sequence_of_hops_that_repeats": [1, 1], "at_the_highest_saddle": "Nearest to the guest are 3 O at 1.77 to 1.78 Å."}, "r2SCAN_as_relaxed_by_sites_in_the_supercell_eV": {"90": 1.33, "240": 1.45, "90, for the larger cell's form and saddle": 1.33}, "structures": {"about": "The cells are the host's r²SCAN ones. The atoms are those within 4.5 Å of the guest, in Å from it, as r²SCAN relaxed them. The saddle needn't lie beside the lowest form.", "space_group": "P-3m1 (164)", "conventional_cell_ang": [[3.936, 0.0, 0.0], [-1.968, 3.408, 0.0], [0.0, 0.0, 6.124]], "supercell_ang": [[15.743, 0.0, 0.0], [-7.872, 13.634, 0.0], [0.0, 0.0, 18.372]], "lowest_form": ["Cr 0.00 0.00 0.00", "O 1.59 -0.92 0.94", "O 0.00 1.84 0.94", "O -1.59 0.92 -0.94", "O -1.59 -0.92 0.93", "O 1.59 0.92 -0.94", "O 0.00 -1.84 -0.94", "La -2.09 -1.21 -1.83", "La -2.09 1.21 1.84", "La 0.00 -2.41 1.83", "La 2.09 -1.21 -1.84", "La 0.00 2.41 -1.84", "La 2.09 1.21 1.84", "O 0.00 0.00 -3.40", "O 0.00 0.00 3.40"], "highest_saddle": ["Cr 0.00 0.00 0.00", "O -0.34 -0.19 1.73", "O 1.23 -1.07 -0.73", "O -0.32 1.60 -0.73", "O -1.90 -1.10 -0.80", "La -0.50 -0.29 -2.62", "La 1.85 -1.45 1.91", "La -0.33 2.33 1.91", "La -2.43 -1.40 1.68", "O 1.61 0.93 -3.14", "O 3.57 -0.27 0.89", "O 1.55 3.23 0.89", "O 1.88 1.08 3.15", "La 3.56 -0.19 -1.55", "La 1.62 3.18 -1.55", "O 1.69 -3.52 0.88", "O -2.20 3.22 0.88", "O -0.35 -2.57 -3.13", "O -2.40 0.98 -3.13", "O -0.31 -2.71 3.13", "O -2.50 1.08 3.13", "O 3.56 2.06 -0.88", "La 1.61 -3.59 -1.55", "La -2.30 3.19 -1.55", "O -2.32 -3.56 0.86", "O -4.24 -0.23 0.86", "La 3.58 2.07 1.56", "La -2.26 -3.55 -1.55", "La -4.21 -0.18 -1.55"]}, "notes_on_the_results": {"doubts": ["The lowest form's or the saddle's largest moves, in the smaller cell and then in HSE06, add up to over 0.8 Å, so HSE06's value is less sure."]}, "warnings_in_any_run_including_those_set_aside": {"cutoff_below_recommended": "The cutoff of 420 eV is below the recommended 500 eV.", "changed_orbitals": "An atom's p, d or f electrons moved to other orbitals or atoms between two SCF runs.", "changed_spin": "The magnetic moment of an atom or the cell changed by 0.2 Bohr magnetons between two SCF runs.", "neb_electronic_states": "The barrier may be based on energies from two different electronic states.", "neb_end_point": "The last end point has a residual force of 0.641 eV/Å, so the barrier from this end point is underestimated."}, "run_times": ["a first look at one charge, with several r²SCAN relaxations side by side, in our DFT code (91 atoms): 1,034 s on 16 vCPUs (AMD EPYC).", "a stretch of the search, which is many r²SCAN relaxations and elastic bands, in our DFT code, 8 runs (91 to 241 atoms): 1,505 to 7,800 s each on 16 vCPUs (AMD EPYC).", "a stretch of the search, which is many r²SCAN relaxations and elastic bands, in our DFT code, 5 runs (91 to 241 atoms): 1,453 to 7,092 s each on 32 vCPUs (AMD EPYC).", "r²SCAN single point, in our DFT code, 4 runs (91 atoms): 37 to 74 s each on 16 vCPUs (AMD EPYC).", "r²SCAN single point, at the higher cutoff and on the finer mesh, in our DFT code, 2 runs (241 atoms): 291 to 302 s each on 16 vCPUs (AMD EPYC).", "relaxations in r²SCAN and then in HSE06, in our DFT code (91 atoms): 303 s on 16 vCPUs (AMD EPYC).", "elastic bands in r²SCAN and then in HSE06, with their ends' relaxations, in our DFT code (91 atoms): 2,807 s on 16 vCPUs (AMD EPYC).", "HSE06 single point, in our DFT code (91 atoms): 230 s on 16 vCPUs (AMD EPYC)."]}